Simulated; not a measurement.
{"formula": "Ag4Sn2Te5", "space_group": "R-3m", "property": "relaxed structure and formation energy", "method": {"name": "r²SCAN+rVV10", "program": "dft", "known_error": "On compounds with a large volume per atom in our tests, it missed measured formation enthalpies by 0.06 eV per atom and volumes by 1.7% on average. Its competing phases and elements may have used any of our builds. Put on one zero, their energies agreed within 0.13 meV per atom in nine of ten, but about one magnetic run in fifty ended in another state."}, "notes": ["A learned potential took the relaxation's first steps, and DFT finished it. No distortion of lower symmetry was looked for, except any that an order of spins or orbitals brings, so the crystal may be unstable against one.", "The values with spin–orbit coupling rest on a further run, with no atom moved. All the others leave it out.", "The hull is built from a list of measured and predicted phases of these elements, in the same method. Most of those were relaxed by a learned potential and then loosely by DFT, which in a few left the potential's cell as it was.", "In our tests the cohesive energies of 22 transition metals missed by 0.4 eV per atom on average, and a compound carries its elements' errors in proportion.", "The states at the Fermi level are averaged over about 0.1 eV.", "A label such as Ag1 counts that element's sites, in the structure's order.", "The formation energy is relative to fcc Ag, grey Sn and trigonal Te.", "Our list of phases has no other structure of this formula, so none was compared."], "values": {"formation_energy_eV_per_atom": -0.086, "energy_above_hull_meV_per_atom": 87, "cohesive_energy_eV_per_atom": 3.01, "band_gap_eV": 0.0, "states_at_fermi_level_per_eV_per_atom": 0.47, "unenhanced_sommerfeld_coefficient_mJ_per_K2_per_mol_of_atoms": 1.11, "density_g_per_cm3": 6.78, "volume_Å3_per_atom": 29.1, "magnetic_order": "none", "formation_energy_with_spin_orbit_eV_per_atom": -0.081, "band_gap_with_spin_orbit_eV": 0.0, "states_at_fermi_level_with_spin_orbit_per_eV_per_atom": 0.45, "dimensions_of_bonding": 3, "is_polar": false, "nearest_neighbours_Å": {"Ag–Te": 2.7, "Sn–Te": 3.12}, "neighbours": {"Ag1": "4 Te (1 at 2.70 and 3 at 2.82 Å) [AgTe₄ tetrahedron, angles 102 to 116°]", "Ag2": "4 Te (3 at 2.77 and 1 at 2.85 Å) and 3 Ag at 3.05 Å [AgTe₄ tetrahedron, angles 104 to 114°]", "Sn": "6 Te (3 at 3.12 and 3 at 3.14 Å) [SnTe₆ octahedron]", "Te1": "6 Sn at 3.14 Å", "Te2": "5 Ag (1 at 2.70, 3 at 2.77 and 1 at 2.85 Å)", "Te3": "3 Ag at 2.82 Å and 3 Sn at 3.12 Å"}, "shortest_distances_of_other_pairs_Å": {"Ag–Sn": 3.98}, "lowest_mixture_of_other_formulas": [{"formula": "AgSnTe2", "space_group": "R-3m", "share_of_atoms": 0.727, "formation_energy_eV_per_atom": -0.208, "structure_is_by_analogy": true}, {"formula": "Ag2Te", "space_group": "P2_1/c", "share_of_atoms": 0.273, "formation_energy_eV_per_atom": -0.081, "structure_is_from": "the Materials Project"}], "energy_above_that_mixture_meV_per_atom": 87}, "structure": {"cell": {"a": 4.379, "c": 57.827}, "sites": [["Ag", "6c", 0, 0, 0.0856], ["Ag", "6c", 0, 0, 0.1815], ["Sn", "6c", 0, 0, 0.3656], ["Te", "3a", 0, 0, 0], ["Te", "6c", 0, 0, 0.1322], ["Te", "6c", 0, 0, 0.2695]], "relaxed_in": "r²SCAN+rVV10", "before_relaxation": {"source": "a calculated one from the Alexandria database", "space_group": "R-3m", "cell": {"a": 4.461, "c": 58.192}, "sites": [["Ag", "6c", 0, 0, 0.0852], ["Ag", "6c", 0, 0, 0.1825], ["Sn", "6c", 0, 0, 0.3657], ["Te", "3a", 0, 0, 0], ["Te", "6c", 0, 0, 0.1324], ["Te", "6c", 0, 0, 0.2695]]}}, "notes_on_the_results": {"notes": ["Through its 4 Te, Ag1 shares edges with 3 Sn, and corners with 10 Ag (Ag–Te–Ag 102 to 180°) and 3 Sn. Through its 4 Te, Ag2 shares edges with 3 Ag, and corners with 10 Ag (Ag–Te–Ag 104 to 180°). Through its 6 Te, Sn shares edges with 3 Ag and 9 Sn, and corners with 3 Ag and 3 Sn (Sn–Te–Sn 180°).", "The relaxed crystal is itself among the listed phases, one from Alexandria.", "No lower state came from starting with parallel spins."]}, "run_times": {"relaxation_and_ground_state": ["The learned potential PET-MAD, first guess at the structure, which DFT may not use (11 atoms): 15 s on 4 vCPUs (AMD EPYC).", "r²SCAN+rVV10 single point, 4 runs (11 atoms): from 14 s (25 k-points, spin-polarised) to 30 s (128 k-points, light settings) on 4 vCPUs, summing to 89 s.", "r²SCAN+rVV10 single point (11 atoms, 361 k-points): 6 s on 16 vCPUs (AMD EPYC).", "r²SCAN+rVV10 relaxation (11 atoms, 169 k-points, 5 steps): 18 s on 4 vCPUs (AMD EPYC 9R45).", "r²SCAN+rVV10 single point with band energies (11 atoms, 169 k-points, bands at 88 k-points): 7 s on 16 vCPUs (AMD EPYC).", "r²SCAN+rVV10 single point with density of states (11 atoms, 100 k-points, 800-point k-mesh for the density of states): 19 s on 4 vCPUs (Intel Xeon 6975P-C).", "r²SCAN+rVV10+SOC single point with density of states (11 atoms, 100 k-points, 800-point k-mesh for the density of states): 78 s on 16 vCPUs (Intel Xeon).", "Together these used 34 vCPU-minutes."]}}